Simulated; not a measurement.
{"formula": "AgPdF4", "space_group": "C2/m", "property": "electronic permittivity and Born charges", "method": {"name": "HSE06 perturbation theory, with the ions held, on the structure from r²SCAN, in its magnetic order and averaged over that order's domains", "program": "dft", "known_error": "In our tests of HSE06 on 15 magnetic insulators, beside four in which it gave no value or didn't finish, the electronic permittivity was typically 6% from the measured one, and no crystal's mean error was much over 10%, except in two compounds of Eu, whose values were 20 and 51% too high, but no tested crystal had a moment on a 4d or 5d metal."}, "notes": ["The indices and the reflectance, at normal incidence, hold well below the gap and above the vibrations, and the polarisability is by Clausius and Mossotti's relation. A single permittivity is a mean over directions, and the single index and the reflectance follow from the mean electronic permittivity. The principal indices are listed lowest first, and the birefringence is their spread.", "Tensors have x along a and y in the plane of a and b, and a Born tensor is that of the atom at its site's listed position, with a row for each direction of the field. An element's sites are numbered in the structure's order.", "The structure's stability wasn't tested in HSE06.", "The remaining notes are on the crystal's structure and ground state.", "r²SCAN can choose the wrong magnetic order, or give one to a crystal that really has none."], "caution": "Some of these results are doubtful; see the notes after them.", "structure": {"cell": {"a": 7.302, "b": 7.211, "c": 3.362, "beta": 91.05}, "sites": [["Ag", "2a", 0, 0, 0], ["Pd", "2d", 0, 0.5, 0.5], ["F", "4h", 0, 0.2284, 0.5], ["F", "4i", 0.324, 0, 0.0283]], "relaxed_in": "r²SCAN", "starting_structure": "a calculated one, made by putting other elements into a structure from the Materials Project or the Crystallography Open Database and relaxing it with the learned potential PET-OMat"}, "values": {"electronic_permittivity": 4.33, "refractive_index": 2.08, "principal_refractive_indices": [1.856, 2.046, 2.315], "birefringence": 0.459, "reflectance_below_the_gap": 0.123, "electronic_polarisability_Å3_per_formula_unit": 11.1, "electronic_permittivity_tensor": [[3.51, 0, 0.21], [0, 5.36, 0], [0.21, 0, 4.12]], "born_charges_e": [{"site": "Ag", "mean": 1.37, "tensor": [[1.28, 0, 0.08], [0, 1.66, 0], [-0.01, 0, 1.17]]}, {"site": "Pd", "mean": 2.98, "tensor": [[1.73, 0, 0.31], [0, 3.57, 0], [0.17, 0, 3.64]]}, {"site": "F1", "mean": -1.06, "tensor": [[-0.42, 0, 0.02], [0, -2.31, 0], [0.03, 0, -0.45]]}, {"site": "F2", "mean": -1.11, "tensor": [[-1.08, 0, -0.21], [0, -0.3, 0], [-0.11, 0, -1.96]]}]}, "ground_state": {"method": "r²SCAN", "program": "dft", "energy_above_hull_meV_per_atom": 31, "magnetic_order": "antiferromagnetic"}, "notes_on_the_results": {"notes": ["Where the gap without exact exchange is narrow or closed, as it is here, HSE06's electronic permittivity can be far off.", "The remaining notes are on the crystal's structure and ground state.", "Another structure of this formula, one from Alexandria in space group P2_1/c, lies 19 meV per atom below the crystal.", "Without a U, the gap in r²SCAN of a compound with moments on an open d shell can be several times too narrow."]}, "run_times": {"this_property": ["HSE06 single point (12 atoms, 60 k-points, spin-polarised): 30 s on 16 vCPUs (AMD EPYC).", "HSE06 DFPT permittivity and Born charges with their ground state (12 atoms, 60 k-points, further k-points of its own for the field's response, spin-polarised): 11 min on 32 vCPUs (AMD EPYC).", "Together these used 5.9 vCPU-hours."]}}